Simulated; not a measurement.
{"formula": "KDyMnSe3", "space_group": "Cmcm", "property": "electric field gradients and quadrupole couplings", "method": {"name": "r²SCAN+rVV10", "program": "our DFT code", "known_error": "In our tests on 74 crystals, none a known magnet or with a U, 83 quadrupole couplings lay typically 10% from the measured ones, but small ones can be far off, and in four salts with nearly degenerate d orbitals Fe's Mössbauer splittings were mostly 1.6 to 3 times too large."}, "notes": ["The gradients are for atoms at rest. Vzz is the tensor's principal value of largest size. A coupling is the size of eQVzz/h, for the isotope's tabulated quadrupole moment Q (Stone, IAEA, INDC(NDS)-0833, 2021). A site's number counts its element's sites in the structure's order.", "The gradients are those of the magnetic state, whose order, uneven filling of the orbitals or slight distortion can give a site a gradient or an asymmetry that the structure's symmetry forbids. Where it makes a site's atoms differ, the largest is given. An NQR line leaves out the hyperfine field of that order, which would split it.", "Any hyperfine field from the 4f moments of Dy is left out.", "The remaining notes are on the crystal's structure and ground state.", "Dy is calculated as trivalent, with its 4f electrons held in the core, so their moment and levels are left out. Its PAW file is pslibrary's, regenerated with an added f projector that was set by agreement with VASP.", "Without a U, the gap in r²SCAN+rVV10 of a compound with moments on an open d shell can be several times too narrow.", "r²SCAN+rVV10 can choose the wrong magnetic order, or give one to a crystal that really has none."], "structure": {"cell": {"a": 4.133, "b": 14.423, "c": 10.928}, "sites": [["K", "4c", 0, 0.2555, 0.25], ["Dy", "4a", 0, 0, 0], ["Mn", "4c", 0, 0.5375, 0.25], ["Se", "4c", 0, 0.9346, 0.25], ["Se", "8f", 0, 0.3702, 0.5597]], "relaxed_in": "r²SCAN+rVV10", "starting_structure": "a calculated one from the Alexandria database"}, "values": {"sites": {"K": {"Vzz_1e21_V_per_m2": -0.125, "asymmetry": 0.29, "isotope": "39K", "quadrupole_coupling_size_MHz": 0.182, "highest_NQR_line_MHz": 0.092}, "Dy": {"Vzz_1e21_V_per_m2": null}, "Mn": {"Vzz_1e21_V_per_m2": -3.1, "asymmetry": 0.07, "Vzz_axis": "along c", "isotope": "55Mn", "quadrupole_coupling_size_MHz": 24.7, "highest_NQR_line_MHz": 7.42}, "Se1": {"Vzz_1e21_V_per_m2": 4.23, "asymmetry": 0.13}, "Se2": {"Vzz_1e21_V_per_m2": 6.33, "asymmetry": 0.07}}}, "ground_state": {"method": "r²SCAN+rVV10", "program": "our DFT code", "energy_above_hull_meV_per_atom": 22, "magnetic_order_without_4f_moments": "antiferromagnetic"}, "notes_on_the_results": {"notes": ["In 10²¹ V/m², Vzz comes out as +7.81 (asymmetry 0.32) at Dy. That isn't given as a value, since the 4f electrons are frozen as a round shell, which leaves out their own gradient.", "By Löwdin's projections, Mn's d orbitals hold 5.42 electrons, and dxy + dx²−y² − (dxz + dyz)/2 − dz² is −0.03, with z along the axis of Vzz. These counts move charge from anions to cations, so they compare only between sites with like neighbours, and to about 0.03 electron. A positive imbalance makes Vzz more positive, but uneven p orbitals, which aren't counted, often outweigh it."]}, "run_times": {"this_property": ["Our DFT code, r²SCAN+rVV10 single point with electric field gradients (24 atoms, 60 k-points, spin-polarised): 25 s on 16 vCPUs (AMD EPYC).", "Our DFT code, r²SCAN+rVV10 single point (24 atoms, 60 k-points, spin-polarised): 37 s on 16 vCPUs (AMD EPYC).", "Together these used 17 vCPU-minutes."]}}